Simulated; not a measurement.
{"formula": "CuTi4S8", "space_group": "F-43m", "property": "orbital make-up of the electronic states", "method": {"name": "r²SCAN, with Löwdin's projections of the states", "program": "our DFT code", "known_error": "In our tests on 61 crystals, our DFT code and VASP agreed within 0.05 eV on a centre and 1 point on a share nine times in ten, but another choice of orbitals often changes a share by 10 to 60% of itself, and typically moves a centre by 0.1 eV, or by 0.3 for an early metal's d and 0.7 for a metal's p."}, "notes": ["Our DFT code projects the states on free atoms' orbitals, made orthogonal by Löwdin's method, and our own script averages over energy, so counts and shares are approximate.", "A shell's centre is the mean energy of the middle 80% of its filled states, over all its element's atoms, and its marks are the means around their 10% and 90% points. Its count includes its share of the bonds, so a formally empty shell has one too.", "Energies are from the Fermi level, and states are counted down to −12 eV, or −17 for Ti 3d and S 3p. A shell may have gaps between its marks, so its centre is a mean and needn't be a level. Weight in a distant band can pull a mark far out, and the centre too.", "Densities of states are of both spins, and are converged to about 5%, except beside narrow peaks and in dips. Those at the Fermi level are averaged over about 0.1 eV, so beside a steep edge they take in its tail.", "The rest of the states lies in shells that aren't named, such as most elements' outer s, or in no orbital, as between the atoms. Most metals' empty p shells aren't projected on, so their neighbours' counts and shares take in part of that weight."], "structure": {"cell": {"a": 9.918}, "sites": [["Cu", "4a", 0, 0, 0], ["Ti", "16e", 0.3785, 0.3785, 0.3785], ["S", "16e", 0.1302, 0.1302, 0.1302], ["S", "16e", 0.6216, 0.6216, 0.6216]], "relaxed_in": "r²SCAN", "starting_structure": "a calculated one from the Alexandria database"}, "values": {"filled_shells": {"Cu 3d": {"electrons_per_atom": 9.6, "centre_eV": -2.59, "lower_mark_eV": -4.6, "upper_mark_eV": -1.3}, "Ti 3d": {"electrons_per_atom": 2.6, "centre_eV": -3.6, "lower_mark_eV": null, "upper_mark_eV": -1.0}, "S 3p": {"electrons_per_atom": 4.6, "centre_eV": -3.75, "lower_mark_eV": -5.5, "upper_mark_eV": -1.8}}, "states_at_the_fermi_level_per_eV_per_atom": 0.44, "mean_states_per_eV_per_atom_in_ranges_from_the_fermi_level": {"−1.5 to 0 eV": 0.27, "−0.3 to 0 eV": 0.23, "0 to 0.3 eV": 0.67, "0 to 1.5 eV": 1.06}, "shares_at_the_fermi_level_percent": {"Ti 3d": 81, "S 3p": 13, "Cu 3d": 1, "the rest": 5}, "states_at_the_fermi_level_per_eV_per_atom_of_its_element": {"Cu 3d": 0.067, "Ti 3d": 1.16, "S 3p": 0.094}}, "ground_state": {"method": "r²SCAN", "program": "our DFT code", "energy_above_hull_meV_per_atom": 0, "magnetic_order": "none"}, "notes_on_the_results": {"notes": ["Part of Ti 3d lies far down, among the s bands, which pull its lower mark down to −8.4 eV, so that isn't given as a value.", "Within 1.5 eV of the Fermi level the density of states, per eV and atom and averaged over about 0.1 eV, is highest (1.91) at +1.15 eV. Within 1.5 eV of the Fermi level it is lowest (0.027) at −0.50 eV."]}, "run_times": {"this_property": ["Our DFT code, r²SCAN single point with density of states (13 atoms, 6×6×6 k-mesh, 12×12×12 k-mesh for the density of states): 21 s on 16 vCPUs (AMD EPYC)."]}}